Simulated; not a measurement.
{"formula": "Ca2CuZn2P3", "space_group": "P6_3/mmc", "property": "point defect", "of": {"defect": "O on P's site", "site": ["P", "4f", "1/3", "2/3", 0.0749]}, "method": {"name": "r²SCAN supercell at one k-point, searched from several starting structures in PBEsol, corrected for its size, and set against HSE06's band edges", "program": "VASP 6.6.1, with our DFT code for the band edges and the permittivity, and pydefect 0.10.1 for the correction", "known_error": "Twenty donors' levels were 0.15 eV from measured ones on average, but the seven deeper than 0.1 eV were 0.4 off and the worst 1.4; formation energies were 0.5 eV off for Schottky and Frenkel pairs, nearly all in halides, and a like calculation of neutral oxygen vacancies was 0.8 eV off."}, "notes": ["O₂ is taken as no richer than at 1000 K and 1 bar, and all else is at 0 K."], "caution": "Some of these results are doubtful; see the notes after them.", "structure": {"cell": {"a": 4.015, "c": 21.465}, "sites": [["Ca", "4e", 0, 0, 0.1586], ["Cu", "2c", "1/3", "2/3", 0.25], ["Zn", "4f", "1/3", "2/3", 0.5424], ["P", "2d", "1/3", "2/3", 0.75], ["P", "4f", "1/3", "2/3", 0.0749]], "relaxed_in": "r²SCAN", "starting_structure": "a measured one from the Crystallography Open Database"}, "values": {"host_band_gap_eV": 0.88, "stable_charges": [1, -1], "further_charges_may_be_stable": true, "transition_levels": [{"charges": "+1/-1", "above_valence_band_eV": 0.09, "below_conduction_band_eV": 0.8}], "formation_energy_with_fermi_level_at_valence_band_top_eV": {"+1": 2.53, "-1": 2.71}, "formation_energy_with_fermi_level_in_mid_gap_eV": 2.26, "growth_for_these_energies": {"favours_the_defect": "most", "chemical_potentials_from_elements_at_0_K_eV": {"O": -4.05, "P": -0.62}, "in_equilibrium_with": ["solid CaZn₂P₂ from the Materials Project", "solid CaO from the Materials Project", "solid Cu₃Zn (structure by analogy)", "solid Ca₃(PO₄)₂ from the Materials Project"]}}, "ground_state": {"method": "r²SCAN", "program": "our DFT code", "energy_above_hull_meV_per_atom": 0, "magnetic_order": "none"}, "notes_on_the_results": {"notes": ["Charges from +1 to −1 were calculated, in a supercell of 112 atoms whose images lie 10.6 Å apart. There, at one mean-value k-point, away from Γ, VASP relaxed 14 defect structures with PBEsol, and then, with r²SCAN, the best at each charge that the defect held. A relaxation stops, often at its first step in the second functional, once it is predicted to gain under 4 meV more in the first or 8 meV in the second, and that gain is counted. One that runs out of steps may have up to 50 meV left. The size correction (after Kumagai and Oba) uses a static permittivity of 16 to 20 by axis. Of two sites it is on the one that is lowest at a charge of +1, by 0.86 eV in PBEsol. Its other charges were started only there, and on another site its levels may differ.", "Aligned by the mean electrostatic potential, HSE06's valence-band top lies 0.30 eV below r²SCAN's, and its conduction-band bottom 0.14 eV above r²SCAN's, whose gap is 0.45 eV with the supercell's settings. Unless it is said below, a deep level stays put while those edges move, so its depth changes by that edge's shift.", "The level (+1/−1) takes more than one electron at once, but there the charge 0 lies 0.07 eV higher by a hydrogen-like estimate, so near that a negative U isn't shown.", "At a charge of +1, it has 1 Zn at 2.08 Å and 3 Ca at 2.32 to 2.47 Å, where P had 4 Zn at 2.42 to 2.52 Å and 3 Ca at 2.93 Å (of which 3 Zn are now 3.27 to 3.39 Å away), and lies 0.7 Å off the site. At a charge of −1, it has 3 Ca at 2.18 Å and 1 Cu at 2.21 Å, where P had 4 Zn at 2.42 to 2.52 Å and 3 Ca at 2.93 Å (of which 4 Zn are now 3.22 to 3.70 Å away), and lies 1.5 Å off the site.", "The level (+1/−1) lies inside r²SCAN's own valence band, and would leave the gap if it moved with that edge to HSE06's. The level (+1/−1) lies so near the valence-band top that the charge +1 may not be stable. Only the nearest neighbours are listed, so longer bonds may be left out.", "The remaining notes are on the crystal's structure and ground state.", "In r²SCAN, a gap as narrow as this crystal's is often half the real one, or less."]}, "run_times": {"this_property": ["Our DFT code, r²SCAN single point (16 atoms, 72 k-points): 12 s on 4 vCPUs (AMD EPYC).", "Our DFT code, HSE06 single point with band energies (16 atoms, 98 k-points, bands at 1 k-point): 2.2 min on 16 vCPUs (AMD EPYC).", "Our DFT code, r²SCAN single point with band energies (16 atoms, 98 k-points, bands at 4 k-points): 12 s on 4 vCPUs (AMD EPYC).", "Our DFT code, r²SCAN DFPT Γ-point phonons, permittivity and Born charges with their ground state (16 atoms, 162 k-points, further k-points of its own for the field's response): 1.8 min on 16 vCPUs (AMD EPYC).", "pydefect, finite-size charge corrections, 12 runs: 2 to 4 s each on 4 vCPUs, summing to 34 s.", "Its runs, timed or not, include those on the perfect crystal, and any on an element, but not those behind its hull of competing phases."]}}